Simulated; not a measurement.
{"formula": "Nb2CSeS", "space_group": "P3m1", "property": "one free layer's structure and bands, and the energy to peel it off the crystal", "method": {"name": "r²SCAN+rVV10", "program": "dft", "known_error": "In our tests its exfoliation energies lay within the wide scatter of measurements for three crystals and 35% under the one measurement for a fourth, and of gapless layers only graphene has been compared, whose work function it put 0.3 eV too low."}, "notes": ["The layer is polar, so its work functions are for its lower face and then its upper one, by the heights in its structure.", "The layer's values leave out spin–orbit coupling.", "The shortest contact between the crystal's layers is Se–S.", "The layer was relaxed with about 14 Å of vacuum between its images, keeping its symmetry, and wasn't tested for distortions or unstable vibrations. Its cell is converged to about 0.3% by its stress, with any steps made between relaxations in fixed cells.", "The space group and the ground state are the bulk crystal's, as are the sizes of the errors in the later notes, though their warnings about the method hold for the layer too."], "structure": {"free_layer": {"layer_group_in_its_standard_setting": "p3m1", "cell": {"a": 3.299, "b": 3.299, "gamma": 120.0}, "columns": ["element", "x", "y", "height_Å"], "atoms": [["Nb", 0.3333, 0.6667, -1.272], ["Nb", 0.0, 0.0, 1.075], ["C", 0.6667, 0.3333, -0.076], ["Se", 0.3333, 0.6667, 2.883], ["S", 0.0, 0.0, -2.883]], "relaxed_in": "r²SCAN+rVV10"}, "bulk_crystal": {"cell": {"a": 3.299, "c": 8.863}, "sites": [["Nb", "1a", 0, 0, 0], ["Nb", "1b", "1/3", "2/3", 0.2653], ["C", "1c", "2/3", "1/3", 0.1352], ["Se", "1a", 0, 0, 0.4689], ["S", "1b", "1/3", "2/3", 0.8184]], "relaxed_in": "r²SCAN+rVV10", "starting_structure": "a calculated one from the Open Quantum Materials Database"}}, "values": {"exfoliation_energy_meV_per_Å2": 26.6, "exfoliation_energy_meV_per_atom": 50, "layer_band_gap_eV": 0.0, "layer_states_at_fermi_level_per_eV_per_atom": 0.23, "layer_work_function_eV": [5.82, 5.2], "layer_step_in_vacuum_level_eV": 0.61, "layer_magnetic_order": "none", "layer_thickness_between_outermost_nuclei_Å": 5.77, "layer_strain_when_freed_percent": 0.0, "layer_spacing_in_the_crystal_Å": 8.86, "shortest_contact_between_layers_Å": 3.64}, "ground_state": {"method": "r²SCAN+rVV10", "program": "dft", "energy_above_hull_meV_per_atom": 21, "magnetic_order": "none"}, "run_times": {"this_property": ["r²SCAN+rVV10 single point, 7 runs (5 atoms): from 13 s (289 k-points, cell with vacuum) to 45 s (2,312 k-points) on 4 vCPUs (AMD EPYC), summing to 2.5 min.", "r²SCAN+rVV10 single point (5 atoms, 2,312 k-points): 25 s on 16 vCPUs (AMD EPYC).", "r²SCAN+rVV10 relaxation in a fixed cell, 2 runs (5 atoms, 289 k-points, cell with vacuum, 4 steps): 6 to 9 s each on 16 vCPUs (AMD EPYC).", "r²SCAN+rVV10 single point with band energies (5 atoms, 289 k-points, bands at 172 k-points, cell with vacuum): 8 s on 16 vCPUs (AMD EPYC).", "Together these used 23 vCPU-minutes."]}}